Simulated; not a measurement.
{"formula": "RbV2(PO4)3", "space_group": "C2", "property": "magnetic ground state among collinear orders", "method": {"name": "r²SCAN+U (U = 1 eV on V)", "program": "dft", "known_error": "On oxides and halides with a U in our tests, it told rightly whether a magnet has a net moment or is an antiferromagnet in 158 of 184, missed measured ordered moments by 0.3 μB on average, and gave an order to 10 of 11 that really have none. Its competing phases and elements may have used any of our builds. Put on one zero, their energies agreed within 0.13 meV per atom in nine of ten, but about one magnetic run in fifty ended in another state."}, "notes": ["The moments are spins alone, and a site's is that within a sphere whose radius is about 0.4 of its atom's shortest bond.", "A label such as V2 counts that element's sites, in the structure's order.", "A U can give moments to a compound with one d electron that really has none, as it does the metal SrVO₃, and VO₂, whose ions really pair.", "With a U, an order of the d orbitals can distort a crystal far more than it really does."], "caution": "Some of these results are doubtful; see the notes after them.", "values": {"magnetic_order": "ferromagnetic", "kind_of_order_is_decided_in_this_method": true, "net_moment_μB_per_formula_unit": 2.0, "magnetisation_T": 0.1, "site_moments_μB": {"V2": 0.83, "V1": 0.82, "O1": -0.03}, "list_of_orders": [{"order": "parallel spins", "energy_meV_per_magnetic_atom": 0}, {"order": "spins opposed in none of the V1–V1 pairs at 4.61 Å, none of the V2–V2 pairs at 4.62 Å and all of the V1–V2 pairs at 4.79 Å", "energy_meV_per_magnetic_atom": 1.2}, {"order": "spins opposed in all of the V1–V1 pairs at 4.61 Å, none of the V2–V2 pairs at 4.62 Å and none of the V1–V2 pairs at 4.79 Å", "energy_meV_per_magnetic_atom": 2.1}]}, "structure": {"cell": {"a": 14.269, "b": 8.288, "c": 9.157, "beta": 121.45}, "sites": [["Rb", "4c", 0.2449, 0, 0.2501], ["V", "4c", 0.0995, 0.492, 0.2953], ["V", "4c", 0.0986, 0.9896, 0.7954], ["P", "2a", 0, 0.772, 0], ["P", "2b", 0, 0.7127, 0.5], ["P", "4c", 0.1395, 0.353, 0.0002], ["P", "4c", 0.1397, 0.1318, 0.5022], ["O", "4c", 0.049, 0.4525, 0.847], ["O", "4c", 0.0593, 0.0284, 0.3514], ["O", "4c", 0.0609, 0.8798, 0.9378], ["O", "4c", 0.0651, 0.6093, 0.446], ["O", "4c", 0.0858, 0.8114, 0.6558], ["O", "4c", 0.0877, 0.6748, 0.1499], ["O", "4c", 0.1225, 0.1263, 0.6555], ["O", "4c", 0.1267, 0.3504, 0.1563], ["O", "4c", 0.1319, 0.1797, 0.9425], ["O", "4c", 0.1332, 0.308, 0.452], ["O", "4c", 0.2454, 0.5602, 0.4344], ["O", "4c", 0.2482, 0.4326, 0.0478]], "relaxed_in": "r²SCAN+U (U = 1 eV on V)", "starting_structure": "a guess, made by putting other elements into another crystal's structure, and relaxing or resizing it with learned potentials"}, "ground_state": {"method": "r²SCAN+U", "program": "dft", "energy_above_hull_meV_per_atom": 7}, "notes_on_the_results": {"notes": ["By their coarse meshes of k-points, the list's energies can be several meV off.", "The crystal's relaxation began in space group R-3c with 36 atoms in the primitive cell, and didn't keep that symmetry.", "This is the lowest state found from 20 collinear starts. The list's distances and energies, per V, are from rougher runs with fewer k-points, on the structure relaxed from parallel spins. With the full k-points, and relaxed only where that promised a gain, the best other state lies 1.2 meV per V higher. The list leaves out further states, from +2.1 up.", "The electrons with a U may settle in several states, and this is the lowest that a search found in this cell. The orbitals with a U have less symmetry than the starting structure, and the atoms were free to follow."]}}